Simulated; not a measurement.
{"formula": "Sm5Ru2O12", "space_group": "C2/m", "property": "refractive index and optical absorption", "method": {"name": "r²SCAN by independent particles, moved to HSE06's gap, without excitons, local fields, phonons or spin–orbit coupling", "program": "our DFT code", "known_error": "We have no test on magnets or with 4f electrons held in the core, and in our tests on 54 other crystals with direct gaps over 1.2 eV, it missed the refractive index measured below the gap by 3% on average."}, "notes": ["In a magnet one shift for all transitions is crude, and those within an ion's own shell, which colour many such crystals, are missing. The 4f electrons of Sm are held in the core, so every transition from or to them is missing, and the real crystal can absorb light below these onsets.", "The onsets share the error of HSE06's gap. In our one test on a magnet of a 4d or 5d metal HSE06's gap was about 2 eV wider than the measured one, and in 44 magnetic insulators of 3d metals it missed by 0.7 eV on average.", "The remaining notes are on the crystal's structure and ground state.", "Sm is calculated as trivalent, with its 4f electrons held in the core, so their moment and levels are left out. Its PAW file is pslibrary's, regenerated with an added f projector that was set by agreement with VASP.", "Sm's empty 4f level may really lie below the conduction band, and narrow the gap.", "r²SCAN can choose the wrong magnetic order, or give one to a crystal that really has none."], "caution": "The crystal's structure or ground state is in some doubt; see the notes after the results.", "values": {"refractive_index_at_long_wavelengths": 2.29, "electronic_permittivity": 5.25, "refractive_index_at_589_nm": 2.81, "refractive_index_at_589_nm_by_polarisation": {"along c": 2.2, "perpendicular to the bc plane": 2.46, "along b": 3.58}, "birefringence_at_long_wavelengths": 0.341, "birefringence_at_589_nm": 1.381, "abbe_number": null, "onset_of_direct_absorption_at_1_per_μm_eV": 2.2, "onset_above_band_gap_eV": 0.07, "onset_of_direct_absorption_at_10_per_μm_eV": 2.23, "direct_absorption_at_589_nm_per_μm": 0, "efficiency_of_an_ideal_solar_cell_0.5_μm_thick_by_direct_absorption_percent": 17.7}, "structure": {"cell": {"a": 12.57, "b": 5.892, "c": 7.503, "beta": 107.47}, "sites": [["Sm", "2a", 0, 0, 0], ["Sm", "4i", 0.3047, 0, 0.1418], ["Sm", "4i", 0.3094, 0, 0.6687], ["Ru", "4h", 0, 0.2355, 0.5], ["O", "4i", 0.0006, 0, 0.6879], ["O", "4i", 0.4997, 0, 0.3257], ["O", "8j", 0.1541, 0.2508, 0.0762], ["O", "8j", 0.1608, 0.2563, 0.5799]], "relaxed_in": "r²SCAN", "starting_structure": "a calculated one from the Open Quantum Materials Database"}, "ground_state": {"method": "r²SCAN", "program": "our DFT code", "energy_above_hull_meV_per_atom": 0, "magnetic_order_without_4f_moments": "antiferromagnetic"}, "notes_on_the_results": {"notes": ["Every transition is moved up by 0.87 eV, which makes the least direct gap 2.13 eV, as in HSE06. That is also its band gap.", "The transition across r²SCAN's least direct gap is forbidden or nearly so: its Kane energy 2|p|²/m is under 0.01 eV. No transition at that point up to 3.0 eV higher has a mean Kane energy of 1 eV. But absorption is strong just above that gap, so the transition across the least direct gap doesn't describe the edge.", "Some polarisation reaches 1 per μm at 2.19 eV, and at 2.71 eV all of them do, a spread of 0.52 eV. The first polarisation lies along b and the last nearly perpendicular to the ab plane, 88° apart.", "Up to 9 eV, the mean ε₂, smoothed by 0.1 eV, has peaks of 5.0 at 2.3 eV, 3.5 at 3.7 eV and 5.5 at 7.5 eV.", "The mean index doesn't rise from 656 nm to 486, where it is 2.55 and 1.82, so it has no Abbe number.", "Sunlight (AM1.5G) offers 12.0 mA/cm² above the band gap of 2.13 eV, of which a film 500 nm thick on a mirror, with no reflection at its front, absorbs 10.5. With only the radiative loss of a perfect absorber with that gap, a film's efficiency would be 17.7%.", "The remaining notes are on the crystal's structure and ground state.", "Without a U, the gap in r²SCAN of a compound with moments on an open d shell can be several times too narrow.", "The ground state leaves out spin–orbit coupling, which is strong on Ru, and can change or remove the moments, and with them the order and any gap."]}, "run_times": {"this_property": ["Our DFT code, HSE06 single point with band energies (38 atoms, 18 k-points, bands at 8 k-points, spin-polarised): 27 min on 32 vCPUs (Intel Xeon).", "Our DFT code, r²SCAN single point with independent-particle optics (38 atoms, 120 k-points, 343 bands, k·p interpolation between the k-points, spin-polarised): 8.2 min on 16 vCPUs (Intel Xeon).", "Our DFT code, r²SCAN single point with independent-particle optics (38 atoms, 120 k-points, 1 k-point for the optics, 119 empty bands, spin-polarised): 2.3 min on 16 vCPUs (Intel Xeon).", "Together these used 17 vCPU-hours."]}}